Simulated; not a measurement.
{"formula": "MnSbTe2I", "space_group": "C2/m", "property": "refractive index and optical absorption", "method": {"name": "r²SCAN+rVV10 by independent particles, moved to HSE06's gap, without excitons, local fields, phonons or spin–orbit coupling", "program": "dft", "known_error": "We have no test on magnets, and in our tests on 54 other crystals with direct gaps over 1.2 eV, it missed the refractive index measured below the gap by 3% on average."}, "notes": ["Spin–orbit coupling, which is left out, narrows the band gap by an estimated 0.16 eV, and may move the onsets by as much.", "The onsets share the error of HSE06's gap. We have no test on such magnets, and in our tests on 44 magnetic insulators of 3d metals HSE06 missed the measured gap by 0.7 eV on average.", "The remaining notes are on the crystal's structure and ground state.", "Without a U, the gap in r²SCAN+rVV10 of a compound with moments on an open d shell can be several times too narrow.", "With spin–orbit coupling a gap in r²SCAN+rVV10 is usually too narrow, so it needn't be nearer the real one than the gap without.", "r²SCAN+rVV10 can choose the wrong magnetic order, or give one to a crystal that really has none."], "caution": "The crystal's structure or ground state is in some doubt; see the notes after the results.", "values": {"refractive_index_at_long_wavelengths": 3.51, "electronic_permittivity": 12.3, "refractive_index_at_589_nm": 4.79, "refractive_index_at_589_nm_by_polarisation": {"at 30° from c": 3.61, "at 29° from a": 5.16, "along b": 5.42}, "birefringence_at_long_wavelengths": 0.671, "birefringence_at_589_nm": 1.816, "abbe_number": null, "onset_of_direct_absorption_at_1_per_μm_eV": 1.8, "onset_above_band_gap_eV": 0.19, "onset_of_direct_absorption_at_10_per_μm_eV": 1.92, "direct_absorption_at_589_nm_per_μm": 23, "efficiency_of_an_ideal_solar_cell_0.5_μm_thick_by_direct_absorption_percent": 24.0}, "structure": {"cell": {"a": 13.977, "b": 4.22, "c": 10.673, "beta": 89.51}, "sites": [["Mn", "2a", 0, 0, 0], ["Mn", "2c", 0, 0, 0.5], ["Sb", "4i", 0.2877, 0, 0.187], ["Te", "4i", 0.0735, 0, 0.7538], ["Te", "4i", 0.3633, 0, 0.9404], ["I", "4i", 0.3692, 0, 0.5726]], "relaxed_in": "r²SCAN+rVV10", "starting_structure": "a calculated one, made by putting other elements into a structure from the Materials Project or the Crystallography Open Database and relaxing it with the learned potential PET-OMat"}, "ground_state": {"method": "r²SCAN+rVV10", "program": "dft", "energy_above_hull_meV_per_atom": 10, "magnetic_order": "antiferromagnetic"}, "notes_on_the_results": {"notes": ["Every transition is moved up by 0.43 eV, which makes the least direct gap 1.75 eV, as in HSE06. The band gap in HSE06 is 1.61 eV, and without phonons nothing is absorbed between the two.", "The transition across r²SCAN+rVV10's least direct gap is weak: its Kane energy 2|p|²/m is 0.25 eV, as a mean over polarisations. The first transition at that point whose mean Kane energy is 1 eV or more lies 0.35 eV higher.", "The polarisations' onsets lie close together: their spread, from where one reaches 1 per μm to where all do, is 0.02 eV.", "Up to 9 eV, the mean ε₂, smoothed by 0.1 eV, has a peak of 20 at 2.7 eV.", "Light of 589 nm lies above the direct gap, so the index there is the real part of a complex one, which we haven't tested and which can change fast with the wavelength. The mean index doesn't rise from 656 nm to 486, where it is 4.82 and 4.76, so it has no Abbe number.", "Sunlight (AM1.5G) offers 25.0 mA/cm² above the band gap of 1.61 eV, of which a film 500 nm thick on a mirror, with no reflection at its front, absorbs 19.9 by direct transitions. With only the radiative loss of a perfect absorber with that gap, a film's efficiency would be 24.0%.", "In a magnet one shift for all transitions is crude, and those within an ion's own shell, which colour many such crystals, are missing. If p, d or f levels of Sb, Te and I form a band edge, spin–orbit coupling mixes them, which can brighten a weak or forbidden transition, though not one that parity forbids.", "The remaining notes are on the crystal's structure and ground state.", "The ground state's band edges weren't searched for again with spin–orbit coupling, so its gap with that may be too wide."]}, "run_times": {"this_property": ["HSE06 single point with band energies (20 atoms, 12 k-points, bands at 7 k-points, spin-polarised): 1.7 min on 32 vCPUs (Intel Xeon).", "PBEsol+U single point (20 atoms, 6 k-points, spin-polarised): 14 s on 4 vCPUs (Intel Xeon).", "HSE06 single point (20 atoms, 12 k-points, spin-polarised): 44 s on 32 vCPUs (Intel Xeon).", "r²SCAN+rVV10 single point with independent-particle optics (20 atoms, 72 k-points, 287 bands, k·p interpolation between the k-points, spin-polarised): 3.1 min on 16 vCPUs (Intel Xeon).", "r²SCAN+rVV10 single point with independent-particle optics (20 atoms, 72 k-points, 1 k-point for the optics, 53 empty bands, spin-polarised): 90 s on 16 vCPUs (Intel Xeon).", "Together these used 2.5 vCPU-hours."]}}